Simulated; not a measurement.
{"film": "amorphous Ga–Zn oxide (Ga:Zn = 2:1)", "defect": "one added H", "method": "Plane-wave PAW DFT in VASP 6.6.1, with the potentials In_d, Ga_d_GW, Zn, O and H, at 450 eV, in a periodic amorphous cell of about 72 metal atoms, made self-consistent at the one k-point (¼, ¼, ¼). Each run begins with a rough one in PBEsol, which in a charged cell gives a BRMIX warning, as it starts from neutral atoms. Every run is a single point at a structure that r²SCAN relaxed in our DFT code, in a cell that a learned potential had quenched. A defect's structure is a minimum from a search about one site. It needn't be the lowest there, nor its charge the stable one. The cell has one defect for about 100 O, and a uniform background cancels any charge. Its O are matched to the perfect film's by the least movement, which also names any vacant site, and a distance from the defect is from the nearest of that site and its H. r²SCAN and LAK are meta-GGAs, and HSE06 is a screened hybrid. A quadrupole coupling, as NMR sees it, is C_Q = eQV_zz/h, where V_zz is the largest principal value in size of the electric field gradient at the nucleus, with the atoms at rest and no spin. η is that tensor's asymmetry, from 0 to 1, and near 1 the sign of C_Q means little. Q is 2.85783 for ²H, −25.58 for ¹⁷O, 772 for ¹¹⁵In, 107 for ⁷¹Ga and 122 for ⁶⁷Zn, in mb (Pyykkö, Mol. Phys. 116, 1328, 2018), the last good to 8%. The cores are frozen, so their polarisation is left out. The atoms described are any H, any hydroxyl's O, the nearest metal to any H on metal and, where electrons are trapped, the nearby metal or pair of metals whose spheres gain most s electrons in r²SCAN. Beside an H, those must also match the metals that hold the electrons in our DFT code. If that leaves no O or no metal, the most changed one is added, which is that within 4 Å whose 1s level the defect moves most, up or down. In, Ga and Zn count as bonded to O within 2.65, 2.35 and 2.5 Å, and to H within 2.45, 2.2 and 2.25, and H to O within 1.3.", "film's_making": "The film is modelled by 8 cubic, periodic and stoichiometric cells of 168 atoms, with no surface and no hydrogen of their own. A learned potential cooled each from a melt, at 10 K/ps from 1,900 to 700 K, at no pressure. r²SCAN relaxed the cells to zero pressure, though a cube keeps a shear stress of about 1 GPa, and aged them: it put a vacancy (neutral, and +2) or a proton at each O, or a hydride beside each metal atom, relaxed, undid that and relaxed again, and kept any form that was over 0.04 eV lower with no O–O or metal–metal bond. A wider search can still find lower ones. A sputtered or ALD film isn't made so, and its structure may differ.", "known_errors": "Against PySCF's r²SCAN with all electrons in 11 small molecules, the gradients at In, Ga and Zn were on average 10 to 12% too small with the usual potentials, and 2 to 4% with semicore ones, which free the next s and p shells. With either they were about 4% too small at O, and 3% too large at H. In four cells of amorphous InGaZnO₄, semicore potentials raised In's by 10%, Ga's by 9% and Zn's by 4%. No value here is corrected for that. In five defects' cells with the usual potentials, a cutoff of 600 eV or four k-points moved an element's in r²SCAN by under 1% on average. No larger cell was tried, and no second code has repeated a film.", "lab_check": "Against seven measured couplings of Zn, Ga and O in crystalline oxides and hydroxides, r²SCAN's median miss was 20%, which misses our bar of 15%, LAK's 20% and HSE06's 18%. r²SCAN's were 20 to 26% too small at three Ga, 43% at the one Zn, and up to 17% too large at three O. With semicore potentials, which we tried afterwards, its median miss was 18%. We found none at In or H, or in a film.", "series": "Quadrupole couplings: added H atoms in amorphous Ga–Zn oxide (Ga:Zn = 2:1)", "cell": {"name": "cell 2, site 156", "atoms_with_no_defect": "Ga48 Zn24 O96", "side_Å": 12.77, "film's_density_g/cm³": 5.08}, "charge": "−1", "hydrogen_is": "a hydroxyl", "atoms_within_4_Å_of_the_defect_or_described_below,_by_their_numbers_in_this_cell,_xyz_in_Å": "H 168: 0.00 0.00 0.00; O 96: -0.21 -0.75 0.64; O 131: 0.47 1.29 -0.85; Ga 44: 0.82 0.21 2.20; Ga 37: 0.50 -2.21 -0.69; O 147: -0.20 -1.22 -2.11; Ga 31: -0.53 2.41 0.40; Ga 14: -2.33 -0.55 0.75; O 134: -1.87 1.27 1.22; Ga 26: -0.01 0.59 -2.55; O 79: 0.54 2.02 1.89; Zn 56: 2.40 1.50 -0.63; O 156: 2.34 -1.71 -0.42; O 143: -2.75 -2.26 0.08; O 100: -0.43 -3.59 0.43; O 75: -3.61 0.38 -0.27; O 114: -1.63 1.22 -3.03; O 146: 0.19 -0.84 3.60; O 103: -2.56 -1.11 2.60; O 161: -2.06 3.34 -0.45; Ga 12: 3.15 0.67 2.34; O 139: 1.92 -2.70 2.23", "about_this_form": ["Its H is bonded as at charge +1, and metals nearby trap the two further electrons. Except in Ga-rich films with no In, such forms nearly always lie over their site's form at +1 in HSE06, even with the Fermi level at the conduction edge."], "nuclei": [{"nucleus": "²H of atom 168", "is": "a hydroxyl's H", "neighbours_(and_how_many_O_each_metal_has)": "nearest O at 1.010 and 1.61 Å; its O has Ga at 2.10 Å (5 O), Ga at 2.10 Å (3 O), Ga at 2.13 Å (5 O)", "C_Q_MHz": {"r²SCAN": 0.168, "LAK": 0.164, "HSE06": 0.168}, "η": {"r²SCAN": 0.06, "LAK": 0.07, "HSE06": 0.06}}, {"nucleus": "¹⁷O of atom 96", "is": "a hydroxyl's O", "neighbours_(and_how_many_O_each_metal_has)": "Ga at 2.10 Å (5 O), Ga at 2.10 Å (3 O), Ga at 2.13 Å (5 O); H at 1.010 Å", "from_the_defect_Å": 1.01, "in_the_perfect_film": "Ga at 1.86 Å (4 O), Ga at 1.87 Å (4 O), Ga at 1.94 Å (5 O)", "moved_from_there_Å": 0.44, "in_the_perfect_film_in_r²SCAN": {"C_Q_MHz": 6.08, "η": 0.32}, "C_Q_MHz": {"r²SCAN": -2.8, "LAK": -3.19, "HSE06": -2.81}, "η": {"r²SCAN": 0.67, "LAK": 0.57, "HSE06": 0.66}}, {"nucleus": "⁷¹Ga of atom 44", "is": "a metal with a share of the trapped electrons", "neighbours": "O at 1.86, 1.86 and 2.10 Å; nearest metal Ga at 2.38 Å", "from_the_defect_Å": 2.36, "in_the_perfect_film": "O at 1.79, 1.85, 1.87 and 1.89 Å; nearest metal Ga at 2.94 Å", "moved_from_there_Å": 0.78, "s_electrons_gained_in_r²SCAN": 0.11, "in_the_perfect_film_in_r²SCAN": {"C_Q_MHz": 16.3, "η": 0.37}, "C_Q_MHz": {"r²SCAN": 34.1, "LAK": 35.1, "HSE06": 35.2}, "η": {"r²SCAN": 0.2, "LAK": 0.16, "HSE06": 0.18}}, {"nucleus": "⁷¹Ga of atom 12", "is": "a metal with a share of the trapped electrons", "neighbours": "O at 1.87, 1.89 and 1.97 Å; nearest metal Ga at 2.38 Å", "from_the_defect_Å": 3.97, "in_the_perfect_film": "O at 1.82, 1.82, 1.85 and 1.93 Å; nearest metal Zn at 2.81 Å", "moved_from_there_Å": 0.25, "s_electrons_gained_in_r²SCAN": 0.1, "in_the_perfect_film_in_r²SCAN": {"C_Q_MHz": 23.1, "η": 0.85}, "C_Q_MHz": {"r²SCAN": 29.5, "LAK": 30.4, "HSE06": 30.4}, "η": {"r²SCAN": 0.33, "LAK": 0.4, "HSE06": 0.36}}], "other_atoms_within_4_Å": {"columns": "the atom (and its neighbours), its distance from the defect in Å, C_Q in MHz in the perfect film in r²SCAN, the same here in r²SCAN, LAK and HSE06, and η here in r²SCAN", "rows": ["O 131 (Ga2Zn) 1.61 6.26 4.17 3.98 4.29 0.46", "Ga 37 (5 O) 2.37 13.7 -11.0 -11.0 -11.4 0.04", "O 147 (Ga2Zn) 2.45 5.73 5.86 5.48 6.03 0.69", "Ga 31 (5 O, was 4 O) 2.50 22.3 19.9 19.8 20.3 0.34", "Ga 14 (5 O, was 4 O) 2.51 12.9 27.2 27.5 28.2 0.59", "O 134 (Ga3, was Ga2) 2.57 4.55 3.36 3.16 3.48 0.96", "Ga 26 (4 O) 2.62 11.4 -14.7 -14.8 -15.6 0.65", "O 79 (Ga2Zn) 2.82 4.27 5.10 4.81 5.30 0.61", "Zn 56 (4 O, was 5 O) 2.90 -15.4 -15.7 -16.0 -16.4 0.47", "O 156 (Ga3) 2.92 3.67 3.87 3.62 4.01 0.70", "O 143 (Ga3) 3.56 4.72 4.85 4.59 5.05 0.92", "O 100 (Ga4) 3.64 3.41 4.25 4.09 4.36 0.49", "O 75 (Ga3) 3.64 6.15 -4.79 -4.45 -5.00 0.95", "O 114 (GaZn2) 3.65 5.12 5.39 5.00 5.55 0.42", "O 146 (Ga2Zn) 3.71 4.84 4.20 3.97 4.31 0.67", "O 103 (Ga2Zn2) 3.82 -3.06 -2.85 -2.78 -2.97 0.76", "O 161 (Ga2Zn2) 3.95 2.90 1.61 1.60 1.59 0.21", "O 139 (Ga2Zn) 3.99 5.12 5.01 4.69 5.18 0.86"]}, "run_times": ["r²SCAN ground state, with core levels and field gradients, in VASP, 2 runs (168 to 169 atoms): 451 to 571 s each on 16 vCPUs (AMD EPYC, Intel Xeon).", "LAK ground state, with core levels and field gradients, in VASP (169 atoms): 463 s on 16 vCPUs (AMD EPYC).", "HSE06 ground state, with core levels and field gradients, in VASP (169 atoms): 3,593 s on 16 vCPUs (AMD EPYC)."]}